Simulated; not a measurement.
{"formula": "BaY2MgO5", "space_group": "Immm", "property": "relaxed structure and formation energy", "method": {"name": "r²SCAN", "program": "dft", "known_error": "On oxides and halides in our tests, it missed measured formation enthalpies by 0.07 eV per atom and volumes by 1% on average. Its competing phases and elements may have used any of our builds. Put on one zero, their energies agreed within 0.13 meV per atom in nine of ten, but about one magnetic run in fifty ended in another state."}, "notes": ["A learned potential took the relaxation's first steps, and DFT finished it. No distortion of lower symmetry was looked for, except any that an order of spins or orbitals brings, so the crystal may be unstable against one.", "The hull is built from a list of measured and predicted phases of these elements, in the same method. Most of those were relaxed by a learned potential and then loosely by DFT, which in a few left the potential's cell as it was.", "In our tests the cohesive energies of 22 transition metals missed by 0.4 eV per atom on average, and a compound carries its elements' errors in proportion.", "A label such as O1 counts that element's sites, in the structure's order.", "The formation energy is relative to bcc Ba, hcp Y (ferromagnetic in r²SCAN, unlike the real metal; the moments lower that metal by about 40 meV per Y atom), hcp Mg and O₂ molecules.", "Our list of phases has no other structure of this formula, so none was compared.", "The gap in r²SCAN is typically 20 to 30% too narrow, by our tests."], "structure": {"cell": {"a": 3.769, "b": 5.78, "c": 11.361}, "sites": [["Ba", "2a", 0, 0, 0], ["Y", "4j", 0.5, 0, 0.2953], ["Mg", "2c", 0.5, 0.5, 0], ["O", "2d", 0.5, 0, 0.5], ["O", "8l", 0, 0.2398, 0.3514]], "relaxed_in": "r²SCAN", "before_relaxation": {"source": "a calculated one, made by putting other elements into a structure from the Materials Project or the Crystallography Open Database and relaxing it with the learned potential PET-OMat", "space_group": "Immm", "cell": {"a": 3.808, "b": 5.827, "c": 11.43}, "sites": [["Ba", "2a", 0, 0, 0], ["Y", "4j", 0.5, 0, 0.2946], ["Mg", "2c", 0.5, 0.5, 0], ["O", "2d", 0.5, 0, 0.5], ["O", "8l", 0, 0.2399, 0.3505]]}}, "values": {"formation_energy_eV_per_atom": -3.428, "energy_above_hull_meV_per_atom": 21, "cohesive_energy_eV_per_atom": 6.34, "band_gap_eV": 3.48, "gap_is_direct": true, "least_direct_gap_eV": 3.48, "density_g_per_cm3": 5.63, "volume_Å3_per_atom": 13.75, "magnetic_order": "none", "dimensions_of_bonding": 3, "is_polar": false, "nearest_neighbours_Å": {"Mg–O": 1.88, "Y–O": 2.24, "Ba–O": 2.89}, "neighbours": {"Ba": "10 O (2 at 2.89 and 8 at 2.94 Å)", "Y": "7 O (2 at 2.24, 1 at 2.33 and 4 at 2.42 Å)", "Mg": "6 O (2 at 1.88 and 4 at 2.18 Å, the nearest two 180° apart) [MgO₆ octahedron, uneven bonds, angles 79 to 101°]", "O1": "2 Mg at 1.88 Å (180° apart), 2 Y at 2.33 Å and 2 Ba at 2.89 Å", "O2": "1 Mg at 2.18 Å, 3 Y (1 at 2.24 and 2 at 2.42 Å) and 2 Ba at 2.94 Å"}, "shortest_distances_of_other_pairs_Å": {"Y–Mg": 2.99, "Ba–Mg": 3.45, "Y–Y": 3.6, "Ba–Y": 3.71, "Ba–Ba": 3.77, "Mg–Mg": 3.77}, "lowest_mixture_of_other_formulas": [{"formula": "BaY2O4", "space_group": "Pnma", "share_of_atoms": 0.778, "formation_energy_eV_per_atom": -3.585, "structure_is_from": "the Materials Project"}, {"formula": "MgO", "space_group": "Fm-3m", "share_of_atoms": 0.222, "formation_energy_eV_per_atom": -2.973, "structure_is_from": "the Materials Project"}], "energy_above_that_mixture_meV_per_atom": 21}, "notes_on_the_results": {"notes": ["Through its 10 O, Ba shares faces with 2 Ba, 4 Y and 4 Mg, edges with 4 Y, and corners with 2 Ba and 8 Y. Through its 7 O, Y shares faces with 2 Ba and 2 Mg, edges with 2 Ba and 6 Y, and corners with 4 Ba, 1 Y and 2 Mg. Through its 6 O, Mg shares faces with 4 Ba and 4 Y, and corners with 4 Y and 2 Mg (Mg–O–Mg 180°).", "No moments survive from a start with parallel spins.", "The band gap is direct, at the zone-boundary point k = (0, 0, 1). Here k is in the reciprocal axes of the conventional cell."]}, "run_times": {"relaxation_and_ground_state": ["The learned potential PET-MAD, first guess at the structure, which DFT may not use (9 atoms): 14 s on 4 vCPUs (AMD EPYC).", "r²SCAN single point, 2 runs (9 atoms): 6 s (320 k-points) and 8 s (64 k-points, spin-polarised) on 4 vCPUs (Intel Xeon 6975P-C).", "r²SCAN relaxation (9 atoms, 64 k-points, 5 steps): 5 s on 4 vCPUs (Intel Xeon 6975P-C).", "r²SCAN single point with band energies, 2 runs (9 atoms, 64 k-points): 9 s (bands at 31 k-points) and 11 s (bands at 96 k-points) on 4 vCPUs (AMD EPYC).", "Together these used 3.5 vCPU-minutes."]}}